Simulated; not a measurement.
{"formula": "Cu2Al2TeS3", "space_group": "C2", "property": "point defect", "of": {"defect": "Te vacancy"}, "method": {"name": "HSE06 supercell at one k-point, with the atoms held where r²SCAN left them after a search in PBEsol, and corrected for its size", "program": "VASP 6.6.1, with our DFT code for the band gap and the permittivities, and pydefect 0.10.1 for the correction", "known_error": "Seven anion vacancies' levels were 0.5 eV from measured ones on average."}, "notes": ["Charges from +2 to −4 were calculated, in a supercell of 48 atoms whose images lie 10.2 Å apart. There, at one mean-value k-point, away from Γ, VASP relaxed 22 defect structures with PBEsol, and then, with r²SCAN, the best at each charge that the defect held. A relaxation stops, often at its first step in the second functional, once it is predicted to gain under 4 meV more in the first or 8 meV in the second, and that gain is counted. One that runs out of steps may have up to 50 meV left. The size correction (after Kumagai and Oba) uses a static permittivity of 8.5 to 9.1 by axis.", "The remaining notes are on the crystal's structure and ground state.", "r²SCAN puts Cu's and Ag's filled d levels too high, so such a compound's gap is typically 0.6 to 1.1 eV too narrow, and can close."], "caution": "Some of these results are doubtful; see the notes after them.", "structure": {"cell": {"a": 12.073, "b": 5.477, "c": 5.485, "beta": 116.09}, "sites": [["Cu", "4c", 0.1373, 0, 0.8612], ["Al", "4c", 0.1321, 0.5441, 0.4006], ["Te", "2a", 0, 0.2658, 0], ["S", "2b", 0, 0.7727, 0.5], ["S", "4c", 0.25, 0.2785, 0.7402]], "relaxed_in": "r²SCAN", "starting_structure": "a calculated one from the Open Quantum Materials Database"}, "values": {"host_band_gap_eV": 2.38, "stable_charges": [2, 0, -1, -2], "transition_levels": [{"charges": "+2/0", "above_valence_band_eV": 0.58, "below_conduction_band_eV": 1.8}, {"charges": "0/-1", "above_valence_band_eV": 1.9, "below_conduction_band_eV": 0.48}, {"charges": "-1/-2", "above_valence_band_eV": 2.0, "below_conduction_band_eV": 0.38}]}, "ground_state": {"method": "r²SCAN", "program": "our DFT code", "energy_above_hull_meV_per_atom": 46, "magnetic_order": "none"}, "notes_on_the_results": {"notes": ["VASP then ran HSE06 on five of the defect's structures and on the perfect cell, with the atoms held. Those are the states that were stable in r²SCAN or might become so, and the hybrid hasn't tested any other charge. The valence-band top is the perfect cell's highest level, moved by r²SCAN's step from its k-point to the true top, and the gap of 2.4 eV is HSE06's by our DFT code. These values leave out spin–orbit coupling, which hardly changes the ground state's gap.", "As the Fermi level rises through the gap, the defect's charge goes from +2 to 0, then −1, then −2. (+2/0) lies 0.58 eV above the valence-band top and 1.80 eV below the conduction-band bottom. It takes more than one electron at once (negative U), and there the charge +1 lies 0.72 eV higher. (0/−1) lies 1.90 eV above the valence-band top and 0.48 eV below the conduction-band bottom. (−1/−2) lies 2.00 eV above the valence-band top and 0.38 eV below the conduction-band bottom.", "Counting from the valence-band top, the study from r²SCAN's energies, in the same gap, has (+2/0) at 0.79 eV; (0/−1) at 1.70 eV; (−1/−2) at 2.04 eV.", "At a charge of +2, its 2 nearest Cu (at first 2.56 Å away) move about 0.35 Å outwards, and its 2 nearest Al (at first 2.57 Å away) move about 0.85 Å outwards. At a charge of 0, its 2 nearest Cu (at first 2.56 Å away) move about 0.3 Å outwards, and its 2 nearest Al (at first 2.57 Å away) move about 0.5 Å inwards. At a charge of −1, with one unpaired electron and 59% of the atoms' spin on two Cu and two Al, one Cu atom nearby moves 2.0 Å, into the empty site, and then has 2 Al at 2.41 to 2.48 Å and 1 Cu at 2.43 Å, while one other Cu atom moves 1.2 Å. At a charge of −2, one Cu atom nearby moves 2.3 Å, into the empty site, and then has 2 Al at 2.31 to 2.41 Å and 1 Cu at 2.38 Å, while one other Cu atom moves 1.4 Å.", "At a charge of −1 and −2 it has in effect become Cu on Te's site beside a vacancy of Cu. No barrier to that change was calculated, so a plain vacancy may persist, with other levels. Only the nearest neighbours are listed, so longer bonds may be left out.", "The charge −1 is stable by only 0.05 eV, which is within this method's error, so it may not be stable at all."]}, "run_times": {"this_property": ["Our DFT code, r²SCAN single point (8 atoms, 60 k-points): 9 s on 4 vCPUs (AMD EPYC).", "Our DFT code, HSE06 single point with band energies (8 atoms, 60 k-points, bands at 4 k-points): 75 s on 16 vCPUs (AMD EPYC).", "Our DFT code, r²SCAN single point with band energies (8 atoms, 128 k-points, bands at 4 k-points): 7 s on 4 vCPUs (AMD EPYC).", "Our DFT code, r²SCAN DFPT Γ-point phonons, permittivity and Born charges with their ground state (8 atoms, 96 k-points, further k-points of its own for the field's response): 49 s on 16 vCPUs (AMD EPYC).", "pydefect, finite-size charge corrections, 28 runs: 2 to 3 s each on 4 vCPUs (AMD EPYC), summing to 60 s.", "Its runs, timed or not, include those on the perfect crystal, and the semilocal search for the defect's structures."]}}